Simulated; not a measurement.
{"formula": "Rb2LaNdS4", "space_group": "P2/m", "property": "relaxed structure and formation energy", "method": {"name": "r²SCAN+rVV10", "program": "our DFT code"}, "notes": ["A learned potential took the relaxation's first steps, and DFT finished it. No distortion of lower symmetry was looked for, except any that an order of spins or orbitals brings, so the crystal may be unstable against one.", "The hull is built from a list of measured and predicted phases of these elements, in the same method. Most of those were relaxed by a learned potential and then loosely by DFT, which in a few left the potential's cell as it was.", "A label such as Rb1 counts that element's sites, in the structure's order.", "The formation energy is relative to bcc Rb, double hcp La, double hcp Nd and orthorhombic S₈.", "Our list of phases has no other structure of this formula, so none was compared.", "Nd is calculated as trivalent, with its 4f electrons held in the core, so their moment and levels are left out. Its PAW file is pslibrary's, regenerated with an added f projector that was set by agreement with VASP.", "Holding 4f in the core leaves false steps in formation energy from one lanthanide to the next. The energy above the hull mostly cancels these steps. A frozen 4f shell overstates the lanthanides' contraction. In our r²SCAN tests against measured cells, insulators' volumes were typically 2% too large with Pr or Nd and 1 to 2% too small with Dy to Tm, against 0.5% too large with Y, La or Lu.", "The gap in r²SCAN+rVV10 is usually too narrow, but the 4f levels that are left out, above all Pr's and Tb's, can really lie inside a wide gap, and make the real one narrower still."], "structure": {"cell": {"a": 7.352, "b": 4.244, "c": 8.002, "beta": 107.82}, "sites": [["Rb", "1a", 0, 0, 0], ["Rb", "1e", 0.5, 0.5, 0], ["La", "1f", 0, 0.5, 0.5], ["Nd", "1g", 0.5, 0, 0.5], ["S", "2m", 0.2375, 0, 0.7009], ["S", "2n", 0.2702, 0.5, 0.2999]], "relaxed_in": "r²SCAN+rVV10", "before_relaxation": {"source": "a calculated one from the Alexandria database", "space_group": "P2/m", "cell": {"a": 7.406, "b": 4.275, "c": 8.09, "beta": 107.75}, "sites": [["Rb", "1a", 0, 0, 0], ["Rb", "1e", 0.5, 0.5, 0], ["La", "1f", 0, 0.5, 0.5], ["Nd", "1g", 0.5, 0, 0.5], ["S", "2m", 0.236, 0, 0.6976], ["S", "2n", 0.271, 0.5, 0.3029]]}}, "values": {"formation_energy_eV_per_atom": -2.16, "energy_above_hull_meV_per_atom": 1, "band_gap_eV": 2.7, "gap_is_direct": false, "least_direct_gap_eV": 2.72, "density_g_per_cm3": 4.07, "volume_Å3_per_atom": 29.71, "magnetic_order_without_4f_moments": "none", "dimensions_of_bonding": 3, "is_polar": false, "nearest_neighbours_Å": {"Nd–S": 2.87, "La–S": 2.9, "Rb–S": 3.33}, "neighbours": {"Rb1": "6 S (4 at 3.36 and 2 at 3.37 Å) [RbS₆ octahedron, angles 78 to 102°]", "Rb2": "6 S (2 at 3.33 and 4 at 3.34 Å) [RbS₆ octahedron, angles 78 to 102°]", "La": "6 S (4 at 2.90 and 2 at 2.91 Å) [LaS₆ octahedron, angles 85 to 95°]", "Nd": "6 S at 2.87 Å [NdS₆ octahedron, angles 85 to 95°]", "S1": "1 Nd at 2.87 Å, 2 La at 2.90 Å and 3 Rb (2 at 3.34 and 1 at 3.37 Å)", "S2": "2 Nd at 2.87 Å, 1 La at 2.91 Å and 3 Rb (1 at 3.33 and 2 at 3.36 Å)"}, "lowest_mixture_of_other_formulas": [{"formula": "RbLaS2", "space_group": "R-3m", "share_of_atoms": 0.5, "formation_energy_eV_per_atom": -2.191, "structure_is_from": "the Materials Project"}, {"formula": "RbNdS2", "space_group": "R-3m", "share_of_atoms": 0.5, "formation_energy_eV_per_atom": -2.133, "structure_is_from": "the Materials Project"}], "energy_above_that_mixture_meV_per_atom": 1}, "notes_on_the_results": {"notes": ["Through its 6 S, La shares edges with 2 La and 4 Nd. Through its 6 S, Nd shares edges with 4 La and 2 Nd. That count leaves out Rb.", "No moments survive from a start with parallel spins.", "The band gap is indirect, from Γ to the zone-boundary point k = (0.5, 0.5, −0.5). The least direct gap lies at Γ. Here k is in the reciprocal axes of the conventional cell."], "on_the_method": {"known_error": "On compounds with a large volume per atom in our tests, it missed measured formation enthalpies by 0.06 eV per atom and volumes by 1.7% on average. Its competing phases and elements may have used any of our builds. Put on one zero, their energies agreed within 0.13 meV per atom in nine of ten, but about one magnetic run in fifty ended in another state."}}, "run_times": {"relaxation_and_ground_state": ["The learned potential PET-OMat, first guess at the structure, which DFT may not use (8 atoms): 6 s on 4 vCPUs (AMD EPYC).", "Our DFT code, r²SCAN+rVV10 single point, 2 runs (8 atoms): 6 s (36 k-points, spin-polarised) and 18 s (168 k-points) on 4 vCPUs.", "Our DFT code, r²SCAN+rVV10 relaxation (8 atoms, 36 k-points, 4 steps): 22 s on 4 vCPUs (Intel Xeon).", "Our DFT code, r²SCAN+rVV10 single point with band energies (8 atoms, 36 k-points, bands at 100 k-points): 7 s on 16 vCPUs (Intel Xeon).", "Our DFT code, r²SCAN+rVV10 single point with band energies (8 atoms, 36 k-points, bands at 20 k-points): 10 s on 4 vCPUs (Intel Xeon).", "Together these used 6.0 vCPU-minutes."]}}